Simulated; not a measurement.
{"material": "amorphous SiO₂/largely crystalline HfO₂ with an oxide layer of 75% Sn and 25% Na", "family": "dipole layers between amorphous silica and largely crystalline hafnia", "design": {"dopant": "Na", "codopant": "Sn", "share": 75}, "added_cations_1e14_per_cm2": {"Na": 1.81, "Sn": 5.44}, "method": "Learned potentials made this structure. NEP89 quenched the two films, and PET-MAD relaxed them, and then, with every mass set to 25 u, melted the middle of the stack at 5000 K, held it at 3200 K for 4.5 ps, cooled it to 1400 K in 9 ps and then to 100 K, and relaxed it. r²SCAN at 500 eV (PAW, Γ point, dipole correction) then relaxed it for up to 12 steps, towards 0.12 eV/Å. Atoms tagged 0 stayed where the potentials put them, and those tagged 2 moved as one body. The undoped stacks' and crystalline oxides' values were calculated beforehand in the DFT code, with the same PAW files. A threshold shift is the vacuum step of a blank, which is the same stack with a layer of HfO₂, less this stack's.", "check_against_measurements": "This method missed its check: for six elements, differences between mean shifts were 0.32 V off, where 0.25 was allowed and predicting no change gives 0.44. That supports a large change's direction, and not its size. The other quantities are unchecked. No measured shift was compared for Na. No measured shift was compared for Sn.", "limits": "There is no silicon channel, gate metal or fixed charge, and the layer was put at the interface by hand. The potentials have no explicit long-range electrostatics. PET-MAD's energies favour large dipoles more than r²SCAN's do, so it probably exaggerates differences between layers. The slab's free faces can set its gap. The melt's height is fixed by an assumed volume for each oxide, which the added thickness mostly repeats.", "note": "This is one small glass. Its step scatters from glass to glass by 0.6 to 1.2 V, depending on the layer, so only the mean of many is a prediction. A state's shares are as the DFT code divides it among the atoms, and another division would give other shares.", "zero_of_the_shifts": "The blank only adds HfO₂ to HfO₂, which should shift nothing, yet its vacuum step lies 0.26 ± 0.05 V from that of the stack with no layer, for an unknown cause. So the zero of these shifts is unsure by about that much, and those from the blank were mostly more negative than the measured ones.", "threshold_shift_of_all_cells_V": {"mean": -0.454, "standard_error": 0.077, "cells": 123, "mean_from_the_stack_with_no_layer": -0.196}, "r2SCAN": {"vacuum_step_hafnia_less_silica_eV": -1.526, "slab_gap_eV": 3.208, "highest_filled_state_shares": {"O": 0.95, "Si": 0.0, "Hf": 0.04, "Sn": 0.01, "Na": 0.0}, "lowest_empty_state_shares": {"O": 0.57, "Si": 0.01, "Hf": 0.1, "Sn": 0.3, "Na": 0.02}, "threshold_shift_V": 0.25, "largest_force_left_eV_per_angstrom": 0.074, "dopants": {"Na": {"effective_coordination_number": 3.39, "oxygen_bond_angstrom": 2.38, "share_of_its_oxygens_on_Si": 0.14, "share_of_its_oxygens_on_Hf": 0.57}, "Sn": {"effective_coordination_number": 5.21, "oxygen_bond_angstrom": 2.044, "share_of_its_oxygens_on_Si": 0.26, "share_of_its_oxygens_on_Hf": 0.7}}, "Si_O_Si_bridges": 42, "oxygens_on_one_Si": 12, "O_O_bonds": 0}, "structure_from_the_learned_potentials": {"cell_angstrom": [10.5, 10.5, 29.0], "elements": "O O O O O O Si O Si Si Si O O O O O Si Si Si O O O O O O Si Si Si O O O Si O O O O Si O O O O Si O O O O Si Si O O Si Si O O Si O O O O O Si Si Si Si O O O Si O O O Si O O Hf O O Hf Hf Hf O O O Hf O O O O Hf O O O Hf O O Hf O O O O Hf O Hf O O Hf O O O O O O Hf Hf Hf O Hf Hf O O O Hf Hf O Hf O O O Hf O Hf O O O O O O O O Hf Hf O O Hf Sn O O Na Na Sn O Sn O O Sn O O O Sn O O O O Sn O", "tags": "010001100100101110101101100111011110100001101111011100001100000110101010222211121121122122122121222111221222211122111111122211121211212121222211111111111111111111111", "positions_angstrom": [[2.609, 7.785, 8.207], [6.245, 7.444, 17.464], [5.663, 5.964, 8.424], [4.306, 8.141, 6.258], [8.296, 1.01, 6.095], [9.019, 8.472, 11.271], [0.212, 0.32, 12.265], [8.242, 5.737, 7.419], [5.286, 4.387, 8.357], [9.555, 5.022, 11.85], [10.488, 8.053, 6.372], [6.395, 3.799, 7.348], [3.414, 2.172, 10.752], [2.153, 3.563, 5.638], [5.384, 3.667, 9.767], [1.437, 9.968, 9.056], [2.212, 2.771, 11.627], [8.825, 5.439, 5.932], [1.3, 8.352, 8.94], [3.838, 4.085, 7.695], [5.436, 0.949, 10.287], [2.898, 3.415, 12.933], [0.274, 1.742, 5.928], [7.304, 2.362, 14.113], [5.742, 2.762, 12.071], [6.728, 1.001, 6.425], [0.624, 3.317, 6.173], [6.087, 1.676, 13.208], [7.642, 6.97, 9.728], [9.79, 4.405, 10.273], [6.477, 1.127, 8.053], [6.001, 0.022, 9.155], [10.172, 4.032, 13.0], [7.065, 9.525, 9.855], [3.811, 3.918, 15.408], [6.797, 8.0, 7.442], [0.561, 3.659, 9.456], [1.538, 8.068, 5.854], [9.853, 0.628, 8.123], [2.889, 5.972, 6.183], [6.051, 10.086, 6.001], [3.29, 4.615, 13.928], [0.812, 2.067, 9.558], [4.785, 4.361, 5.278], [9.241, 1.601, 18.791], [1.684, 4.006, 10.631], [4.979, 2.419, 10.687], [0.3, 0.574, 9.391], [9.567, 6.902, 5.634], [7.986, 5.254, 12.247], [7.519, 8.239, 10.746], [0.004, 7.976, 11.618], [9.976, 4.324, 5.603], [4.895, 9.647, 8.323], [7.15, 6.618, 8.236], [6.222, 2.207, 5.441], [0.652, 9.198, 12.548], [1.937, 5.435, 14.199], [7.487, 4.775, 5.169], [0.604, 3.731, 7.727], [3.409, 4.463, 6.161], [5.507, 8.925, 7.004], [6.265, 3.812, 5.728], [3.052, 3.031, 16.538], [6.582, 7.938, 12.06], [0.049, 7.833, 8.024], [1.38, 1.457, 12.159], [2.859, 7.511, 6.623], [1.059, 7.764, 10.404], [9.984, 9.557, 6.023], [10.06, 0.236, 10.768], [9.77, 0.587, 6.516], [8.926, 3.56, 21.817], [1.934, 8.811, 21.824], [7.177, 10.225, 22.302], [3.677, 1.165, 23.831], [3.61, 4.719, 20.138], [4.73, 8.542, 16.627], [7.486, 0.635, 18.378], [5.428, 2.312, 23.405], [1.834, 1.386, 18.688], [1.744, 6.654, 18.796], [3.682, 8.856, 23.782], [0.251, 1.774, 17.264], [4.66, 5.381, 13.471], [1.93, 6.089, 22.014], [7.18, 6.416, 23.826], [10.35, 4.991, 20.237], [7.178, 4.974, 22.3], [1.929, 3.561, 21.819], [9.236, 7.042, 18.11], [5.432, 3.558, 21.818], [3.678, 10.224, 22.305], [9.73, 2.866, 15.724], [8.928, 8.809, 21.82], [3.697, 5.88, 18.165], [0.18, 6.415, 23.828], [5.427, 0.837, 22.016], [7.179, 1.166, 23.826], [8.691, 5.859, 15.2], [8.876, 8.43, 19.598], [7.699, 9.885, 15.0], [8.928, 2.312, 23.402], [3.68, 3.607, 23.776], [8.378, 9.446, 18.037], [1.931, 7.56, 23.406], [1.929, 0.839, 22.016], [0.178, 1.167, 23.829], [3.681, 6.414, 23.827], [4.283, 2.017, 17.031], [6.545, 7.332, 14.704], [2.968, 9.363, 17.731], [0.179, 10.226, 22.304], [3.679, 4.974, 22.3], [5.855, 2.768, 15.758], [5.461, 4.806, 18.044], [5.525, 3.694, 19.73], [2.175, 3.2, 19.693], [5.496, 10.047, 18.122], [0.401, 3.453, 18.587], [8.572, 4.535, 17.943], [5.43, 7.561, 23.402], [1.929, 2.312, 23.404], [0.178, 8.857, 23.78], [5.747, 8.545, 19.766], [4.001, 2.208, 19.74], [7.216, 1.628, 16.636], [8.929, 0.836, 22.014], [2.169, 8.512, 19.552], [5.427, 8.809, 21.817], [6.677, 5.678, 13.722], [6.902, 2.303, 19.434], [5.43, 6.086, 22.012], [7.202, 10.047, 20.205], [7.176, 8.858, 23.776], [4.635, 9.177, 14.801], [7.179, 3.609, 23.778], [3.655, 9.911, 20.198], [0.176, 3.608, 23.775], [0.179, 4.976, 22.301], [8.93, 7.561, 23.405], [8.93, 6.088, 22.014], [0.313, 9.156, 19.846], [8.792, 3.458, 19.642], [0.061, 5.55, 18.273], [0.745, 5.425, 16.46], [7.21, 4.668, 20.266], [2.661, 7.568, 14.321], [9.185, 8.57, 16.111], [10.385, 4.657, 14.877], [4.097, 7.412, 19.424], [8.715, 1.136, 14.995], [9.998, 0.266, 16.295], [6.364, 0.224, 12.63], [3.725, 0.604, 18.526], [2.791, 4.008, 17.832], [10.335, 6.461, 12.175], [1.797, 2.244, 16.042], [7.457, 5.89, 16.943], [9.645, 0.76, 13.328], [7.22, 7.396, 20.067], [3.648, 6.928, 16.505], [6.487, 4.663, 15.528], [6.389, 9.1, 13.752], [4.958, 1.724, 14.366]]}, "structure_after_r2SCAN": {"cell_angstrom": [10.5, 10.5, 29.0], "elements": "O O O O O O Si O Si Si Si O O O O O Si Si Si O O O O O O Si Si Si O O O Si O O O O Si O O O O Si O O O O Si Si O O Si Si O O Si O O O O O Si Si Si Si O O O Si O O O Si O O Hf O O Hf Hf Hf O O O Hf O O O O Hf O O O Hf O O Hf O O O O Hf O Hf O O Hf O O O O O O Hf Hf Hf O Hf Hf O O O Hf Hf O Hf O O O Hf O Hf O O O O O O O O Hf Hf O O Hf Sn O O Na Na Sn O Sn O O Sn O O O Sn O O O O Sn O", "tags": "010001100100101110101101100111011110100001101111011100001100000110101010222211121121122122122121222111221222211122111111122211121211212121222211111111111111111111111", "positions_angstrom": [[2.609, 7.785, 8.207], [6.605, 7.014, 17.445], [5.663, 5.964, 8.424], [4.306, 8.141, 6.258], [8.296, 1.01, 6.095], [9.043, 8.459, 11.305], [0.305, 0.296, 12.202], [8.242, 5.737, 7.419], [5.286, 4.387, 8.357], [9.666, 5.027, 11.805], [10.488, 8.053, 6.372], [6.395, 3.799, 7.348], [3.483, 2.164, 10.746], [2.153, 3.563, 5.638], [5.414, 3.675, 9.767], [1.517, 10.001, 8.89], [2.282, 2.77, 11.612], [8.825, 5.439, 5.932], [1.311, 8.39, 8.9], [3.838, 4.085, 7.695], [5.5, 0.948, 10.302], [2.991, 3.397, 12.919], [0.274, 1.742, 5.928], [7.54, 2.415, 14.034], [5.834, 2.794, 12.059], [6.728, 1.001, 6.425], [0.624, 3.317, 6.173], [6.278, 1.745, 13.2], [7.668, 6.952, 9.726], [9.857, 4.432, 10.226], [6.477, 1.127, 8.053], [6.014, 0.012, 9.156], [10.345, 4.012, 12.883], [7.055, 9.488, 9.874], [4.017, 3.879, 15.326], [6.797, 8.0, 7.442], [0.611, 3.657, 9.436], [1.538, 8.068, 5.854], [9.853, 0.628, 8.123], [2.889, 5.972, 6.183], [6.051, 10.086, 6.001], [3.45, 4.598, 13.887], [0.859, 2.065, 9.544], [4.785, 4.361, 5.278], [9.628, 1.242, 18.54], [1.749, 3.994, 10.604], [5.049, 2.421, 10.698], [0.384, 0.574, 9.316], [9.567, 6.902, 5.634], [8.105, 5.263, 12.229], [7.56, 8.213, 10.741], [0.052, 7.996, 11.614], [9.976, 4.324, 5.603], [4.895, 9.647, 8.323], [7.15, 6.618, 8.236], [6.222, 2.207, 5.441], [0.704, 9.183, 12.583], [2.121, 5.484, 14.081], [7.487, 4.775, 5.169], [0.604, 3.731, 7.727], [3.409, 4.463, 6.161], [5.507, 8.925, 7.004], [6.265, 3.812, 5.728], [3.37, 2.769, 16.343], [6.662, 7.871, 12.096], [0.049, 7.833, 8.024], [1.461, 1.444, 12.142], [2.859, 7.511, 6.623], [1.093, 7.87, 10.387], [9.984, 9.557, 6.023], [10.227, 0.118, 10.692], [9.77, 0.587, 6.516], [9.376, 3.174, 21.597], [2.383, 8.424, 21.604], [7.626, 9.838, 22.082], [4.126, 0.778, 23.611], [4.082, 4.324, 19.926], [5.219, 8.155, 16.35], [7.889, 0.288, 18.101], [5.878, 1.925, 23.185], [2.242, 1.034, 18.41], [2.211, 6.299, 18.59], [4.132, 8.47, 23.562], [0.63, 1.523, 17.026], [4.79, 5.395, 13.382], [2.379, 5.703, 21.794], [7.629, 6.029, 23.607], [10.782, 4.682, 20.057], [7.628, 4.588, 22.081], [2.379, 3.175, 21.6], [9.709, 6.719, 17.96], [5.881, 3.172, 21.598], [4.127, 9.837, 22.086], [10.076, 2.74, 15.551], [9.378, 8.422, 21.601], [4.146, 5.507, 17.966], [0.63, 6.029, 23.609], [5.877, 0.451, 21.797], [7.628, 0.78, 23.607], [9.257, 5.979, 15.184], [9.317, 8.153, 19.403], [7.848, 9.874, 14.938], [9.377, 1.926, 23.182], [4.129, 3.22, 23.556], [8.779, 9.08, 17.775], [2.38, 7.174, 23.187], [2.378, 0.452, 21.796], [0.628, 0.78, 23.609], [4.13, 6.027, 23.607], [4.597, 1.77, 16.844], [6.672, 7.392, 14.768], [3.363, 8.976, 17.527], [0.628, 9.839, 22.085], [4.128, 4.588, 22.081], [6.202, 2.852, 15.804], [5.779, 4.158, 17.687], [5.952, 3.246, 19.518], [2.61, 2.797, 19.498], [5.91, 9.693, 17.84], [0.765, 3.052, 18.494], [8.986, 4.235, 17.76], [5.879, 7.175, 23.183], [2.378, 1.925, 23.185], [0.627, 8.47, 23.56], [6.197, 8.147, 19.521], [4.41, 1.786, 19.537], [7.54, 1.59, 16.542], [9.378, 0.449, 21.794], [2.625, 8.155, 19.342], [5.876, 8.423, 21.598], [6.737, 5.789, 13.592], [7.352, 1.875, 19.309], [5.879, 5.7, 21.792], [7.661, 9.677, 19.951], [7.626, 8.471, 23.557], [4.748, 9.07, 14.662], [7.628, 3.222, 23.559], [4.117, 9.544, 19.963], [0.625, 3.222, 23.556], [0.628, 4.59, 22.082], [9.379, 7.175, 23.186], [9.379, 5.702, 21.795], [0.762, 8.838, 19.673], [9.2, 3.089, 19.432], [0.525, 5.206, 18.146], [1.22, 4.929, 16.376], [7.603, 4.296, 20.027], [2.844, 7.655, 14.183], [9.538, 8.463, 15.724], [10.714, 4.573, 14.748], [4.53, 7.008, 19.273], [8.909, 1.13, 14.876], [10.237, 0.117, 16.026], [6.512, 0.288, 12.584], [4.123, 0.232, 18.247], [3.107, 3.681, 17.699], [10.439, 6.467, 12.13], [2.15, 1.969, 15.781], [8.075, 5.77, 16.824], [9.626, 0.758, 13.118], [7.705, 7.06, 19.89], [4.082, 6.595, 16.326], [6.918, 4.73, 15.329], [6.507, 9.177, 13.69], [5.229, 1.787, 14.414]]}, "run_times": ["melt and quench of 2 cells with the learned potential PET-MAD, 64 runs (165 atoms): 2,116 to 9,102 s each on 4 vCPUs (AMD EPYC, Intel Xeon).", "r²SCAN relaxation, 128 runs (165 atoms): 138 to 1,027 s each on 16 vCPUs (AMD EPYC, Intel Xeon).", "HSE06 single point, 4 runs (165 atoms): 750 to 912 s each on 16 vCPUs (Intel Xeon)."]}